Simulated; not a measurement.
{"fragment": "SiH2N(CH3)2", "formula": "SiC2H8N", "face": "IrSi(011)", "about": "Part of a network of reactions for the thermal atomic layer deposition of IrSi on itself. The slab was cut from the crystal at rev-vdW-DF2's lattice (a = 5.556, b = 3.295, c = 6.265 Å), and is 7.4 Å thick, with its lowest 50% of atoms held and Si outermost. In rev-vdW-DF2 it had the lowest surface energy, by only 1 to 3%, of 38 endings of 9 low-index faces that aren't polar, each in its smallest cell, at chemical potentials midway between those of the film's equilibria with its two neighbouring solids. In rev-vdW-DF2's tests of this slab with Cl, CO and an adatom, a finer k-mesh than the energies' moved an energy of adsorption by up to 0.03 eV (1.6%), and more held layers by 0.07 eV (4.1%), where the percentages are of those energies' mean size.", "method": "Plane-wave PAW DFT. rev-vdW-DF2 made the structures and vibrations, from starts that learned potentials proposed, and r²SCAN+rVV10, optB88-vdW and RPBE are single points on those structures. optB88-vdW is close kin to rev-vdW-DF2, so their agreement shows little, and RPBE has no dispersion, so it binds large fragments too weakly. A star marks what is adsorbed. Each fragment is alone in its cell on a clean face, where a film that grows is crowded and rough. Energies are electronic, with no zero-point energy unless they say so. The slab is Ir48Si48, with its lowest 48 atoms held, in a cell of 1.57 nm² by 25 Å, with a dipole correction. Its k-mesh is 2×2 shifted for structures and 2×2 shifted for energies, which are extrapolated from a Gaussian smearing of 0.2 eV. Each energy had a search for lower electronic states. rev-vdW-DF2's also tested for a magnet, and the other methods have spin only where it found one. Free molecules and solids were relaxed in rev-vdW-DF2 too, in cells and meshes of their own, and each method has one cutoff for them and the slab. Atoms count as bonded within 1.22 times the sum of their covalent radii plus 0.1 Å, and hollows of different stacking aren't told apart. Wavenumbers are with the slab held still, so by the reduced mass the stretch of a bond to one of its atoms is too low, by up to about half where that atom is much the lighter.", "search": "The learned potential PET-MAD relaxed 112 starts, which were made by docking it at random sites. It then tried 64 changes to the lowest. Another learned potential relaxed 144 more starts. DFT relaxed 5 of the proposed structures.", "known_errors": ["Against 9 binding energies of H, O and small molecules on Ru, Rh and Ir, derived from measurements, the mean absolute error was 0.33 eV (29% of the mean size) in rev-vdW-DF2, 0.49 (43%) in r²SCAN+rVV10, 0.33 (29%) in optB88-vdW and 0.29 (25%) in RPBE. In rev-vdW-DF2, all of them were too strong. RPBE's error is mostly that of NH₃ and two alkanes, which it binds too weakly or not at all. In rev-vdW-DF2, 7 differences between them of over 0.2 eV (0.61 on average) were 25% off, and 100% had the right sign. So rev-vdW-DF2 missed our pass mark (0.2 eV and 25%, with differences under 50% off and 85% right in sign). Trends between faces are barely tested. No measured case had a halogen, a precursor or a large ligand, or was on Mo or a compound.", "A random 75 early fragments were searched again, about three times as hard and from another seed. In rev-vdW-DF2 that found a state over 0.1 eV lower (3% of a mean formation energy) in 6 of them, by at most 0.8 eV. The larger ones among them had had about 50 to 65 starts on PET-MAD, where later ones have 112."], "first_starts_that_became_something_else_on_PET-MAD": {"SiHN(CH3)2* + H*": 12, "SiN(CH3)2* + 2 H*": 1}, "formation_energy_eV": {"reaction": "2 CH4(g) + NH3(g) + SiH4(g) → SiH2N(CH3)2* + 3.5 H2(g)", "rev-vdW-DF2": -1.03, "r²SCAN+rVV10": -1.17, "optB88-vdW": -0.91, "RPBE": 0.61, "range": "1.78 eV, 191% of their mean size (0.26 eV without RPBE)", "signs": "differ, but only by RPBE's"}, "in_rev-vdW-DF2": {"bonded": "N to 1 Si; Si to 2 Ir and 1 Si; H to 1 Ir", "bonds_to_the_slab_Å": {"N5–Si(s)": [1.96], "Si10–Ir(s)": [2.31, 2.44], "Si10–Si(s)": [2.81], "H11–Ir(s)": [1.79]}, "own_bonds_Å": {"C1–N5": 1.49, "N5–C6": 1.49, "N5–Si10": 1.91, "Si10–H11": 1.7, "Si10–H12": 1.49}, "bader_charge_e": 0.35, "bader_charges_e": {"C1": 0.28, "N5": -1.5, "C6": 0.27, "Si10": 2.19}, "work_function_eV": {"clean": 4.95, "with_it": 4.18}, "d_band_centre_of_the_bonded_atoms_when_clean_eV": -2.11, "largest_move_of_a_slab_atom_Å": 0.34, "poses_and_their_eV_above_it_on_the_structures_mesh": [["N to 1 Si; Si to 2 Ir and 1 Si; H to 1 Ir", 0.0], ["N to 1 Si; Si to 1 Ir and 1 Si", 0.23]], "structure_Å": "C1 0.00 0.00 2.54; H2 -1.04 -0.28 2.75; H3 0.44 -0.74 1.86; H4 0.57 0.03 3.48; N5 0.03 1.34 1.90; C6 -0.58 2.34 2.81; H7 -1.63 2.07 3.00; H8 -0.02 2.37 3.76; H9 -0.56 3.34 2.35; Si10 1.74 1.94 1.30; H11 2.63 0.50 1.42; H12 2.23 2.72 2.47; Si(s) -0.75 1.46 0.10; Ir(s) 1.19 2.68 -0.82; Ir(s) 3.20 0.76 -0.26"}, "doubts": ["Some of these results are doubtful; see the notes after them."], "notes_on_the_results": {"doubts": ["In DFT 2 of its 5 starts didn't stay whole, and the lowest of those became SiHN(CH3)2* + H*, so this minimum may be a high and short-lived one, whose energy is no guide to how strongly the face binds it."]}, "run_times": ["a search for a fragment's poses with the learned potential PET-MAD (108 atoms): 537 s on 16 vCPUs (AMD EPYC).", "relaxations with a learned potential, and not DFT (108 atoms): 29 s on one shared H100.", "rev-vdW-DF2 relaxation of a slab, 6 runs (96 to 108 atoms): 55 to 412 s each on 16 vCPUs (AMD EPYC, Intel Xeon).", "rev-vdW-DF2 single point on a slab, with a search for lower electronic states, 3 runs (96 to 108 atoms): 29 to 522 s each on 16 vCPUs (AMD EPYC, Intel Xeon).", "r²SCAN+rVV10 single point on a slab, with a search for lower electronic states, 2 runs (96 to 108 atoms): 116 to 166 s each on 16 vCPUs (AMD EPYC).", "optB88-vdW single point on a slab, with a search for lower electronic states, 2 runs (96 to 108 atoms): 31 to 106 s each on 16 vCPUs (AMD EPYC, Intel Xeon).", "RPBE single point on a slab, with a search for lower electronic states, 2 runs (96 to 108 atoms): 21 to 38 s each on 16 vCPUs (AMD EPYC).", "rev-vdW-DF2 force constants of an adsorbate by finite differences in the DFT code, 2 runs (108 atoms): 825 to 1,679 s each on 16 vCPUs (AMD EPYC, Intel Xeon)."]}